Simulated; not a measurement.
{"material": "Al0.67Sc0.33N with Ga on 8.33% of the cation sites, as a (0001) film at -2% biaxial strain", "series": ["Al0.67Sc0.33N with 4 X on cation sites, in a cell of 48 formula units, as a film at -2% strain: the element X changes", "Al0.67Sc0.33N with 4 Ga on cation sites, in a cell of 48 formula units, as a film: the strain changes", "Al0.67Sc0.33N with n Ga on cation sites, in a cell of 48 formula units, as a film at -2% strain: the number n changes"], "method": "Plane-wave PAW DFT in our DFT code, with static nuclei, in a neutral periodic cell of 48 formula units, Al28Sc16Ga4N48. Structures were searched with the learned potential PET-MAD, which also proposed the steps, and relaxed on r²SCAN+rVV10's forces at the k-point (¼, ¼, ¼). Values in r²SCAN, PBEsol and LDA are each relaxed again in that functional, on its own lattice, and HSE06's are single points on the r²SCAN+rVV10 structures. Energies, gaps and charges are taken on four k-points that include Γ, after a search for lower electronic states, which also tries spin in the main method, and in the others if the gap is narrow. A gap is between the last filled and the first empty level there, a defect's included. The smooth cutoff is centred at 570 eV, or 510 eV in HSE06. The film is a bulk cell with no surfaces, whose plane is held at this strain from the same composition's stress-free wurtzite phase (positive is tensile). Its height is free. The cations are in one fixed quasi-random arrangement. Coordinations are Hoppe's effective ones, with their weighted bond lengths. The layered structure is the wurtzite's own cell, relaxed with each column's mean buckling held at zero, so it needn't be a minimum. Two cells' levels are lined up by the mean electrostatic potential at their N atoms. There is no vibrational, surface or interface energy.", "known_errors": ["The checks against measurements give mean differences, for r²SCAN+rVV10 unless another method is named. Our marks were set beforehand. A value's is in brackets, and changes between compositions or stresses have to be within 50% of their size, with 80% going the right way.", "The lattice constant a, against AlScN and GaScN films: 0.8% off on 13 values (mark 1%); the changes are 31% off; 9 of 9 go the right way. This met our marks.", "The ratio c/a, against AlScN, AlBN, GaScN and ZnMgO films: 0.9% off on 20 values (mark 1.5%); the changes are 33% off; 12 of 12 go the right way. This met our marks.", "The HSE06 gap, against AlScN, AlBN, AlYN and ZnMgO films: 12% off on 13 values (mark 10%); the changes are 39% off; 7 of 8 go the right way. This missed our marks.", "The dopant's share past which rock salt is lower than wurtzite, against where it first appears in films: 33% off on 4 values (mark 25%). This missed our marks. It's 49% against 35 to 40% in AlScN, 37% against 58% in ZnMgO, and 19% against 30% in AlCrN.", "Other dopants weren't checked, nor the effects of vacancies or strain.", "VASP's r²SCAN+rVV10 differs by 1% on 7 energies (of 339 meV per formula unit on average).", "In undoped crystals, on 33 energies (of 350 meV per formula unit on average), the differences from the RPA are 3% for r²SCAN+rVV10, 5% for r²SCAN, 9% for PBEsol, 6% for LDA and 4% for HSE06.", "A doped cell's stress-free phases are searched twice, the second time harder. So a lower form may remain.", "Another quasi-random arrangement of the dopants changed 36 energies between phases by 5% on average, and 27 meV per formula unit at most."], "energy_over_the_wurtzite_phase_meV_per_formula_unit": {"layered hexagonal (held flat)": {"r²SCAN+rVV10": 392.4, "r²SCAN": 401.4, "PBEsol": 349.2, "LDA": 347.0, "HSE06": 390.7, "methods_agree_on_the_sign": "yes"}}, "lowest_of_these": {"r²SCAN+rVV10": "wurtzite", "r²SCAN": "wurtzite", "PBEsol": "wurtzite", "LDA": "wurtzite", "HSE06": "wurtzite"}, "changes": {"from": "Al0.67Sc0.33N with Ga on 8.33% of the cation sites, as a (0001) film at 0% biaxial strain", "the layered hexagonal (held flat) phase's energy over the wurtzite phase's, in meV per formula unit": {"r²SCAN+rVV10": 147.6, "r²SCAN": 145.4, "PBEsol": 143.5, "LDA": 148.2, "HSE06": 145.5, "methods_agree_on_the_sign": "yes"}, "the wurtzite phase's gap, in eV": {"r²SCAN+rVV10": 0.22, "r²SCAN": 0.19, "PBEsol": 0.27, "LDA": 0.28, "HSE06": 0.26, "methods_agree_on_the_sign": "yes"}, "the wurtzite phase's last filled and first empty levels, in eV": {"HSE06": [-0.19, 0.07]}}, "phases": {"wurtzite": {"search": "PET-MAD relaxed 17 starts, of which 17 kept this phase, and r²SCAN+rVV10 refined 1.", "r²SCAN+rVV10": {"a_A": 3.201, "c_A": 5.138, "c_over_a": 1.605, "mean_u": 0.3835, "least_and_most_buckling_of_a_column_A": [0.42, 0.7], "volume_per_cation_site_A3": 22.79, "by_element": {"Al": {"coordination": 4.0, "bond_A": 1.893, "bader_charge_e": 2.5}, "Sc": {"coordination": 4.0, "bond_A": 2.057, "bader_charge_e": 1.87}, "Ga": {"coordination": 4.0, "bond_A": 1.945, "bader_charge_e": 1.64}, "N": {"coordination": 3.8, "bond_A": 1.936, "bader_charge_e": -2.22}}, "mean_stress_in_the_plane_GPa": -6.4}, "r²SCAN": {"a_A": 3.203, "c_A": 5.151}, "PBEsol": {"a_A": 3.206, "c_A": 5.132}, "LDA": {"a_A": 3.183, "c_A": 5.081}, "gap_eV": {"r²SCAN+rVV10": 3.93, "r²SCAN": 3.95, "PBEsol": 3.49, "LDA": 3.45, "HSE06": 4.84}}, "layered hexagonal (held flat)": {"r²SCAN+rVV10": {"a_A": 3.201, "c_A": 4.638, "c_over_a": 1.449, "mean_u": 0.5, "least_and_most_buckling_of_a_column_A": [0.0, 0.0], "volume_per_cation_site_A3": 20.58, "by_element": {"Al": {"coordination": 3.2, "bond_A": 1.807, "bader_charge_e": 2.52}, "Sc": {"coordination": 4.0, "bond_A": 2.007, "bader_charge_e": 1.84}, "Ga": {"coordination": 3.1, "bond_A": 1.823, "bader_charge_e": 1.67}, "N": {"coordination": 3.2, "bond_A": 1.855, "bader_charge_e": -2.22}}, "mean_stress_in_the_plane_GPa": -38.7}, "r²SCAN": {"a_A": 3.203, "c_A": 4.67}, "PBEsol": {"a_A": 3.206, "c_A": 4.606}, "LDA": {"a_A": 3.183, "c_A": 4.544}, "gap_eV": {"r²SCAN+rVV10": 1.97, "r²SCAN": 2.03, "PBEsol": 1.52, "LDA": 1.43, "HSE06": 2.74}, "last_filled_and_first_empty_levels'_shifts_from_the_wurtzite_phase_eV": {"HSE06": [1.51, -0.6]}}}, "r²SCAN+rVV10_structure_of_the_wurtzite_phase": {"cell_A": [[9.602, 0.0, 0.0], [0.0, 11.088, 0.0], [0.0, 0.0, 10.276]], "fractional_positions": {"Al": "0.9988 0.0089 0.9990; 0.1658 0.2436 0.0013; 0.9975 0.1603 0.2494; 0.9938 0.0066 0.5023; 0.1549 0.2523 0.5001; 0.9951 0.1671 0.7510; 0.1585 0.9254 0.2559; 0.9918 0.4959 0.5086; 0.9945 0.6696 0.7446; 0.1599 0.9206 0.7493; 0.3327 0.1682 0.2597; 0.5053 0.4087 0.2575; 0.5095 0.2490 0.4965; 0.3372 0.4958 0.0081; 0.5015 0.7484 0.9969; 0.5087 0.9203 0.2577; 0.5117 0.7512 0.5047; 0.5051 0.9135 0.7440; 0.8328 0.2443 0.9978; 0.6699 0.1615 0.2579; 0.6738 0.9985 0.5020; 0.8329 0.2477 0.5031; 0.6727 0.1624 0.7446; 0.8366 0.9221 0.2572; 0.6751 0.5013 0.5042; 0.8302 0.7523 0.5062; 0.6720 0.6701 0.7467; 0.8379 0.9210 0.7452", "Sc": "0.1613 0.4102 0.2437; 0.9970 0.4958 0.9863; 0.1578 0.7550 0.0011; 0.1608 0.7539 0.4957; 0.3334 0.9969 0.0069; 0.5029 0.2522 0.0055; 0.3367 0.0004 0.4860; 0.3308 0.1636 0.7397; 0.5068 0.4155 0.7444; 0.3387 0.6719 0.2402; 0.3338 0.4957 0.4910; 0.3346 0.6699 0.7537; 0.6692 0.9991 0.9969; 0.8307 0.4111 0.2509; 0.8308 0.7549 0.9934; 0.6679 0.6700 0.2520", "Ga": "0.1634 0.4128 0.7536; 0.9941 0.6720 0.2596; 0.8313 0.4122 0.7487; 0.6617 0.5001 0.9991", "N": "0.9974 0.0013 0.1875; 0.1649 0.2307 0.1869; 0.9944 0.1674 0.4369; 0.1468 0.4132 0.4441; 0.9993 0.0057 0.6875; 0.1485 0.2509 0.6844; 0.9996 0.1714 0.9382; 0.1811 0.4065 0.9494; 0.9950 0.5122 0.1855; 0.1571 0.7630 0.2066; 0.9828 0.6577 0.4500; 0.1485 0.9291 0.4367; 0.9983 0.5029 0.6969; 0.1539 0.7574 0.6997; 0.9957 0.6664 0.9247; 0.1547 0.9289 0.9341; 0.3362 0.0006 0.2202; 0.5029 0.2434 0.2102; 0.3305 0.1862 0.4465; 0.5205 0.4116 0.4430; 0.3331 0.9834 0.6905; 0.5148 0.2402 0.6803; 0.3273 0.1684 0.9415; 0.4947 0.4239 0.9430; 0.3459 0.4883 0.1964; 0.5066 0.7693 0.1783; 0.3486 0.6761 0.4442; 0.5208 0.9100 0.4405; 0.3247 0.4961 0.6899; 0.5148 0.7531 0.6870; 0.3378 0.6603 0.9631; 0.4998 0.9041 0.9273; 0.6702 0.0012 0.2025; 0.8327 0.2341 0.1842; 0.6719 0.1624 0.4432; 0.8325 0.4120 0.4545; 0.6702 0.9986 0.6896; 0.8338 0.2444 0.6878; 0.6749 0.1700 0.9280; 0.8188 0.4045 0.9402; 0.6552 0.4942 0.1885; 0.8395 0.7640 0.1954; 0.6711 0.6656 0.4531; 0.8366 0.9170 0.4451; 0.6793 0.5107 0.6866; 0.8338 0.7559 0.6931; 0.6558 0.6636 0.9325; 0.8471 0.9278 0.9279"}}, "run_times": ["one phase's search with PET-MAD, and its r²SCAN+rVV10 relaxations in our DFT code, 2 runs (96 atoms): 180 to 212 s each on 8 vCPUs (AMD EPYC).", "one phase's r²SCAN+rVV10 relaxations in our DFT code as a clamped film, with starts and steps from PET-MAD (96 atoms): 90 s on 8 vCPUs (AMD EPYC).", "one route's r²SCAN+rVV10 relaxations and elastic bands in our DFT code, with starts and steps from PET-MAD (96 atoms): 590 s on 8 vCPUs (AMD EPYC).", "r²SCAN+rVV10 single points in our DFT code, with a search for lower electronic states and Bader charges (96 atoms): 1,094 s on 8 vCPUs (Intel Xeon).", "the phases, bands and saddle relaxed again in r²SCAN, in our DFT code, with steps from PET-MAD (96 atoms): 828 s on 8 vCPUs (Intel Xeon).", "r²SCAN single points in our DFT code, with a search for lower electronic states (96 atoms): 372 s on 8 vCPUs (Intel Xeon).", "the phases, bands and saddle relaxed again in PBEsol, in our DFT code, with steps from PET-MAD (96 atoms): 362 s on 8 vCPUs (AMD EPYC).", "PBEsol single points in our DFT code, with a search for lower electronic states (96 atoms): 128 s on 8 vCPUs (AMD EPYC).", "the phases, bands and saddle relaxed again in LDA, in our DFT code, with steps from PET-MAD (96 atoms): 1,717 s on 8 vCPUs (Intel Xeon).", "LDA single points in our DFT code, with a search for lower electronic states (96 atoms): 48 s on 8 vCPUs (AMD EPYC).", "HSE06 single points in our DFT code, with a search for lower electronic states (96 atoms): 752 s on 16 vCPUs (AMD EPYC)."]}